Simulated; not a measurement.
{"formula": "In3Sb", "space_group": "P6_3/mmc", "property": "band gap", "method": {"name": "HSE06, without phonons or spin–orbit coupling, but for the values that name the coupling", "program": "dft", "known_error": "In our tests HSE06 closed several narrow gaps, of up to 0.3 eV, and an optical one of 0.75 eV. A zero can also be false where the real crystal has a lower symmetry."}, "values": {"band_gap_eV": 0.0, "band_gap_with_spin_orbit_eV": 0.0}, "structure": {"cell": {"a": 6.954, "c": 5.137}, "sites": [["In", "6h", 0.8343, 0.6686, 0.25], ["Sb", "2c", "1/3", "2/3", 0.25]], "relaxed_in": "r²SCAN+rVV10", "starting_structure": "a calculated one from the Alexandria database"}, "ground_state": {"method": "r²SCAN+rVV10", "program": "dft", "energy_above_hull_meV_per_atom": 137, "band_gap_eV": 0.0, "band_gap_with_spin_orbit_eV": 0.0, "magnetic_order": "none"}, "notes_on_the_results": {"notes": ["When HSE06 is made self-consistent with spin–orbit coupling, there is still no gap."]}, "run_times": {"this_property": ["HSE06 single point with band energies (8 atoms, 96 k-points, bands at 6 k-points): 52 s on 16 vCPUs (Intel Xeon).", "r²SCAN+SOC single point with band energies (8 atoms, 175 k-points, with a search for the band edges over many further k-points): 16 s on 16 vCPUs (Intel Xeon).", "HSE06+SOC single point with band energies (8 atoms, 96 k-points, bands at 4 k-points): 4.3 min on 32 vCPUs (Intel Xeon).", "r²SCAN single point, 2 runs (8 atoms): 8 s (80 k-points) and 16 s (490 k-points) on 4 vCPUs (Intel Xeon).", "r²SCAN single point with band energies (8 atoms, 288 k-points, bands at 116 k-points): 8 s on 16 vCPUs (Intel Xeon).", "Together these used 2.7 vCPU-hours."]}}